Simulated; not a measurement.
{"formula": "Bi2W3O10(TeO3)2", "space_group": "C2/c", "property": "orbital make-up of the electronic states", "method": {"name": "r²SCAN, with Löwdin's projections of the states", "program": "our DFT code", "known_error": "In our tests on 61 crystals, our DFT code and VASP agreed within 0.05 eV on a centre and 1 point on a share nine times in ten, but another choice of orbitals often changes a share by 10 to 60% of itself, and typically moves a centre by 0.1 eV, or by 0.3 for an early metal's d and 0.7 for a metal's p."}, "notes": ["Our DFT code projects the states on free atoms' orbitals, made orthogonal by Löwdin's method, and our own script averages over energy, so counts and shares are approximate.", "A shell's centre is the mean energy of the middle 80% of its filled states, over all its element's atoms, and its marks are the means around their 10% and 90% points. Its count includes its share of the bonds, so a formally empty shell has one too.", "What a shell has below the lowest energy that is counted, as in the 2s bands of N, O and F, is left out, so its count can be short.", "Energies are from the valence-band top, and states are counted down to −12 eV, or −17 for Bi 6s and Te 5s. A shell may have gaps between its marks, so its centre is a mean and needn't be a level. Weight in a distant band can pull a mark far out, and the centre too.", "The shares of the highest filled and the lowest empty state are means over any states that are degenerate with them. Those within 0.3 eV can differ, since a flatter band nearby can outweigh that state.", "The rest of the states lies in shells that aren't named, such as most elements' outer s, or in no orbital, as between the atoms. Most metals' empty p shells aren't projected on, so their neighbours' counts and shares take in part of that weight.", "These states are calculated without spin–orbit coupling, which would split Bi 6p, Te 5p and W 5d.", "The remaining notes are on the crystal's structure and ground state.", "With spin–orbit coupling a gap in r²SCAN is usually too narrow, so it needn't be nearer the real one than the gap without."], "caution": "The crystal's structure or ground state is in some doubt; see the notes after the results.", "values": {"filled_shells": {"Bi 6s": {"electrons_per_atom": 1.8, "centre_eV": -7.55, "lower_mark_eV": -10.0, "upper_mark_eV": -0.5}, "Bi 6p": {"electrons_per_atom": 1.2, "centre_eV": -3.73, "lower_mark_eV": -5.6, "upper_mark_eV": -1.4}, "W 5d": {"electrons_per_atom": 3.1, "centre_eV": -4.26, "lower_mark_eV": -5.9, "upper_mark_eV": -2.4}, "Te 5s": {"electrons_per_atom": 1.4, "centre_eV": -7.97, "lower_mark_eV": -10.2, "upper_mark_eV": -0.9}, "Te 5p": {"electrons_per_atom": 1.8, "centre_eV": -4.15, "lower_mark_eV": -6.1, "upper_mark_eV": -1.0}, "O 2p": {"electrons_per_atom": 4.9, "centre_eV": -2.61, "lower_mark_eV": -5.6, "upper_mark_eV": -0.7}}, "shares_within_0.3_eV_of_the_valence_band_top_percent": {"O 2p": 80, "Bi 6s": 10, "Te 5p": 3, "Te 5s": 2, "Bi 6p": 2, "W 5d": 1, "the rest": 2}, "shares_within_0.3_eV_of_the_conduction_band_bottom_percent": {"W 5d": 58, "O 2p": 25, "Te 5p": 7, "Bi 6p": 5, "the rest": 5}, "shares_of_the_highest_filled_state_percent": {"O 2p": 78, "Bi 6s": 15, "Bi 6p": 3, "W 5d": 1, "Te 5s": 1, "the rest": 2}, "shares_of_the_lowest_empty_state_percent": {"W 5d": 52, "O 2p": 22, "Te 5p": 13, "Bi 6p": 6, "the rest": 6}}, "structure": {"cell": {"a": 21.457, "b": 5.57, "c": 12.953, "beta": 124.2}, "sites": [["Bi", "8f", 0.2227, 0.1726, 0.3443], ["W", "4e", 0, 0.3605, 0.25], ["W", "8f", 0.1276, 0.145, 0.9646], ["Te", "8f", 0.0936, 0.303, 0.6555], ["O", "8f", 0.0436, 0.343, 0.8763], ["O", "8f", 0.0476, 0.1548, 0.3753], ["O", "8f", 0.0848, 0.4173, 0.2391], ["O", "8f", 0.1202, 0.111, 0.794], ["O", "8f", 0.1256, 0.0644, 0.0971], ["O", "8f", 0.1964, 0.3722, 0.0295], ["O", "8f", 0.1925, 0.3943, 0.7183], ["O", "8f", 0.1953, 0.1145, 0.4909]], "relaxed_in": "r²SCAN", "starting_structure": "a calculated one from the Materials Project"}, "ground_state": {"method": "r²SCAN", "program": "our DFT code", "energy_above_hull_meV_per_atom": 0, "magnetic_order": "none"}, "notes_on_the_results": {"notes": ["The remaining notes are on the crystal's structure and ground state.", "The ground state's band edges weren't searched for again with spin–orbit coupling, so its gap with that may be too wide.", "Without spin–orbit coupling, a wide gap in r²SCAN of an oxide of Bi is typically within about 10% of the measured edge of absorption."]}, "run_times": {"this_property": ["Our DFT code, r²SCAN single point with density of states (46 atoms, 5×5×5 k-mesh, 11×11×11 k-mesh for the density of states): 8.1 min on 16 vCPUs (AMD EPYC)."]}}